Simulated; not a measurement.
{"formula": "NiV2O6", "space_group": "P-31m", "property": "refractive index and optical absorption", "method": {"name": "r²SCAN+U by independent particles, moved to HSE06's gap, without excitons, local fields, phonons or spin–orbit coupling", "program": "dft", "known_error": "We have no test on magnets, and in our tests on 54 other crystals with direct gaps over 1.2 eV, it missed the refractive index measured below the gap by 3% on average."}, "notes": ["In a magnet one shift for all transitions is crude, and those within an ion's own shell, which colour many such crystals, are missing.", "The onsets share the error of HSE06's gap. In our tests on 44 magnetic insulators of 3d metals, HSE06 missed the measured gap, mostly an edge of absorption, by 0.7 eV on average, and was usually too wide.", "The remaining notes are on the crystal's structure and ground state.", "In our tests on oxides of divalent Mn or Ni, the gap in r²SCAN with a U was mostly too narrow, by up to 1.8 eV.", "r²SCAN+U can choose the wrong magnetic order, or give one to a crystal that really has none."], "caution": "The crystal's structure or ground state is in some doubt; see the notes after the results.", "values": {"refractive_index_at_long_wavelengths": 2.87, "electronic_permittivity": 8.23, "refractive_index_at_589_nm": 3.29, "refractive_index_at_589_nm_by_polarisation": {"across c": 3.43, "along c": 3.0}, "birefringence_at_long_wavelengths": 0.303, "birefringence_at_589_nm": 0.43, "abbe_number": null, "onset_of_direct_absorption_at_1_per_μm_eV": 2.63, "onset_above_band_gap_eV": 0.04, "onset_of_direct_absorption_at_10_per_μm_eV": 2.72, "direct_absorption_at_589_nm_per_μm": 0, "efficiency_of_an_ideal_solar_cell_0.5_μm_thick_by_direct_absorption_percent": 9.8}, "structure": {"cell": {"a": 4.826, "c": 4.372}, "sites": [["Ni", "1a", 0, 0, 0], ["V", "2d", "1/3", "2/3", 0.5], ["O", "6k", 0.3536, 0, 0.2678]], "relaxed_in": "r²SCAN+U (U = 2.4 eV on Ni and 1 eV on V)", "starting_structure": "a calculated one from the Open Quantum Materials Database"}, "ground_state": {"method": "r²SCAN+U", "program": "dft", "energy_above_hull_meV_per_atom": 90, "magnetic_order": "antiferromagnetic"}, "notes_on_the_results": {"notes": ["Every transition is moved up by 0.86 eV, which makes the least direct gap 2.63 eV, as in HSE06. The band gap in HSE06 is 2.59 eV, and without phonons nothing is absorbed between the two.", "The transition across r²SCAN+U's least direct gap is weak: its Kane energy 2|p|²/m is 0.16 eV, as a mean over polarisations (0.24 across c and 0.00 along c). No transition at that point up to 3.0 eV higher has a mean Kane energy of 1 eV. But absorption is strong just above that gap, so the transition across the least direct gap doesn't describe the edge.", "The polarisations' onsets lie close together: their spread, from where one reaches 1 per μm to where all do, is 0.05 eV.", "Up to 10 eV, the mean ε₂, smoothed by 0.1 eV, has peaks of 15 at 3.2 eV and 7.5 at 7.1 eV.", "The mean index rises by 0.6237 from 656 to 486 nm, for an Abbe number of 3.7, which doesn't count, since the crystal absorbs at or near those wavelengths.", "Sunlight (AM1.5G) offers 5.2 mA/cm² above the band gap of 2.59 eV, of which a film 500 nm thick on a mirror, with no reflection at its front, absorbs 4.7. With only the radiative loss of a perfect absorber with that gap, a film's efficiency would be 9.8%.", "The remaining notes are on the crystal's structure and ground state.", "Another structure of this formula, a measured one (COD 2002496) in space group P-1, lies 90 meV per atom below the crystal."]}, "run_times": {"this_property": ["HSE06 single point with band energies (18 atoms, 48 k-points, bands at 7 k-points, spin-polarised): 43 s on 16 vCPUs (AMD EPYC).", "r²SCAN+U single point with independent-particle optics (18 atoms, 320 k-points, 154 bands, k·p interpolation between the k-points, spin-polarised): 40 s on 16 vCPUs (AMD EPYC).", "r²SCAN+U single point with independent-particle optics (18 atoms, 320 k-points, 1 k-point for the optics, 54 empty bands, spin-polarised): 14 s on 16 vCPUs (AMD EPYC).", "Together these used 26 vCPU-minutes."]}}